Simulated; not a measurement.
{"formula": "Cu5Ge2S7", "space_group": "Cc", "property": "band gap", "method": {"name": "HSE06, without phonons or spin–orbit coupling", "program": "dft", "known_error": "In our tests HSE06 closed several narrow gaps, of up to 0.3 eV, and an optical one of 0.75 eV. A zero can also be false where the real crystal has a lower symmetry."}, "notes": ["The calculation keeps the crystal's symmetry, so it could miss a gap that needs orbitals or charges to order, or atoms to pair."], "caution": "The crystal's structure or ground state is in some doubt; see the notes after the results.", "values": {"band_gap_eV": 0.0}, "structure": {"cell": {"a": 16.496, "b": 6.392, "c": 9.621, "beta": 92.29}, "sites": [["Cu", "4a", 0, 0.155, 0], ["Cu", "4a", 0.0691, 0.3287, 0.3548], ["Cu", "4a", 0.2142, 0.3372, 0.0746], ["Cu", "4a", 0.2851, 0.1746, 0.4354], ["Cu", "4a", 0.4289, 0.1696, 0.1458], ["Ge", "4a", 0.1392, 0.169, 0.7092], ["Ge", "4a", 0.3579, 0.3385, 0.7781], ["S", "4a", 0.035, 0.3329, 0.8039], ["S", "4a", 0.1061, 0.1622, 0.1582], ["S", "4a", 0.1738, 0.3338, 0.5163], ["S", "4a", 0.2486, 0.1654, 0.8735], ["S", "4a", 0.3191, 0.3325, 0.2332], ["S", "4a", 0.3926, 0.1643, 0.588], ["S", "4a", 0.4585, 0.326, 0.9419]], "relaxed_in": "r²SCAN", "starting_structure": "a guess, made by putting other elements into another crystal's structure, and relaxing or resizing it with learned potentials"}, "ground_state": {"method": "r²SCAN", "program": "dft", "energy_above_hull_meV_per_atom": 9, "band_gap_eV": 0.0, "magnetic_order": "none"}, "notes_on_the_results": {"notes": ["The remaining notes are on the crystal's structure and ground state.", "The crystal lies 9 meV per atom above another structure of this formula, one built by analogy with a form of Cu₅Sn₂S₇, in space group C2.", "The ground state's Fermi level lies about 0.3 eV below a gap of about 0.9 eV, with 2 holes between them for every 28 atoms."]}, "run_times": {"this_property": ["HSE06 single point with band energies (28 atoms, 36 k-points, bands at 8 k-points): 63 s on 32 vCPUs (AMD EPYC).", "HSE06 single point (28 atoms, 36 k-points): 38 s on 32 vCPUs (AMD EPYC).", "Together these used 54 vCPU-minutes."]}}